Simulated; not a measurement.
{"formula": "CaMnO3", "space_group": "I4/mcm", "property": "magnetocrystalline anisotropy and orbital moments", "method": {"name": "r²SCAN with spin–orbit coupling, in the projected form, by second variation, without the spins' canting", "program": "dft", "known_error": "On insulators with first-row d³ or high-spin d⁵ ions in our tests, it missed the measured anisotropy by up to 0.35 meV per magnetic atom. On eight of those in the DFT code, second variation missed by up to 0.13 meV, which was half of that crystal's measured value, and gave the wrong sign for one with a tiny anisotropy. r²SCAN has no unique form for spins that can tilt. On 60 random magnets with small cells, in the DFT code but with older PAW data and coarser k-meshes, the spin–orbit part in its multicollinear form, which we trust less, differed from the projected form's by a median of 21%, and had the other sign for 6."}, "notes": ["These values belong to the calculated collinear order, which may well not be the real one, and another order would have others.", "In the calculated order, spins are opposed in half of the Mn–Mn pairs at 3.69 Å and in all at 3.78 Å. The real crystal's pattern can be another.", "The anisotropy is for 0 K, and includes the dipolar energy. We haven't tested the orbital moments against measurements.", "An element's sites are numbered as they come in the structure.", "The remaining notes are on the crystal's structure and ground state.", "In our tests on oxides, the gap in r²SCAN with a U missed measured ones by 0.5 eV on average, and was about as often too wide as too narrow.", "r²SCAN+U can choose the wrong magnetic order, or give one to a crystal that really has none."], "caution": "The crystal's structure or ground state is in some doubt; see the notes after the results.", "structure": {"cell": {"a": 5.216, "c": 7.57}, "sites": [["Ca", "4b", 0, 0.5, 0.25], ["Mn", "4c", 0, 0, 0], ["O", "4a", 0, 0, 0.25], ["O", "8h", 0.1959, 0.6959, 0]], "relaxed_in": "r²SCAN+U (U = 1.7 eV on Mn)", "starting_structure": "a calculated one from the Open Quantum Materials Database"}, "values": {"anisotropy_constant_MJ_per_m3": 0.16, "anisotropy_energy_meV_per_magnetic_atom": 0.051, "easy_axis": "[1 −1 0]", "direction_is_clear_of_the_known_error": false, "orbital_moments_μB": {"spins along [1 −1 0]": {"Mn": -0.016, "O2": 0.0}, "spins along [110]": {"Mn": -0.015, "O2": 0.003}}}, "ground_state": {"method": "r²SCAN+U", "program": "dft", "energy_above_hull_meV_per_atom": 27, "magnetic_order": "antiferromagnetic"}, "notes_on_the_results": {"notes": ["Spin–orbit coupling is added to the collinear state by second variation. In r²SCAN the spin moments within atomic spheres are Mn ±2.41; O2 ±0.04 and 0.00 μB. This calculation leaves out the U, so its moments and gap differ from the ground state's. Without spin–orbit coupling, and on a rough k-mesh, the gap is about 1.2 eV.", "The easiest direction comes out as [1 −1 0]. Spins along [110] cost 0.051 meV per magnetic atom more, and along c, the hardest, 0.052. The barrier between the first two is K = 0.160 MJ/m³, to within about 0.003 from the k-points and their smearing. In our tests on insulators semilocal functionals have missed by as much as this K, so which direction is easiest is in some doubt. The order has less symmetry than the crystal, and this is for the domain whose spins are reversed by the shortest step along [1 −1 1] and kept by that along [111].", "In meV per magnetic atom, the energy along [110] less that along [1 −1 0] is made of +0.0132 from spin–orbit coupling in second variation and +0.0383 from the dipolar fields between the atoms (without a sample's shape). Half the change in each element's spin–orbit energy is Ca +0.0000, Mn +0.0155, O −0.0018. That splits what two elements cause together equally between them, and would add up to the first part if second order were exact.", "Orbital moments are means over a site's atoms, projected on orthogonalised (Löwdin) atomic orbitals, in second variation, and positive where parallel to the atom's spin.", "The dipolar part is summed over the spin density of the run without spin–orbit coupling. It leaves out each atom's field on itself, taking an atom to be all the points that lie nearest to it. With touching spheres as the atoms, it would be +0.0387 meV per magnetic atom, in place of +0.0383.", "In its projected form, r²SCAN sees the spin density only along the direction that is being tested, so a tilt of the spins away from that direction has no exchange field. Symmetry lets the spins cant when they lie along some of these directions. The projected form leaves out the energy of that canting, which can exceed the whole anisotropy, and reverse its sign. Second variation in the multicollinear form, which includes canting but can also give an ion a false anisotropy, above all one of spin ½, would make the whole energy along [110] less that along [1 −1 0] +0.047 meV per magnetic atom, in place of +0.051.", "The finest k-mesh has 432 points, with a smearing of 0.05 eV. The directions are compared by their free energies at that smearing. The PAW data and the cutoff, of 594 eV, are the defaults of the DFT code.", "The remaining notes are on the crystal's structure and ground state.", "Another structure of this formula, one from the Materials Project in space group Pnma, lies 15 meV per atom below the crystal."]}, "run_times": {"this_property": ["r²SCAN single point (20 atoms, 54 k-points, spin-polarised): 14 s on 4 vCPUs (Intel Xeon).", "NumPy and SciPy, dipolar sum over the spin density: 11 s on 4 vCPUs (Intel Xeon).", "r²SCAN single point with force-theorem magnetic anisotropy, continued from the converged state, 2 runs (20 atoms, 54 k-points, 432-point k-mesh for the non-self-consistent bands, spin-polarised): 3.8 to 4.2 min each on 4 vCPUs (Intel Xeon).", "Together these used 34 vCPU-minutes."]}}